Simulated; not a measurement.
{"material": "amorphous Si₁₇Te₅₆Se₂₇", "family": "infrared chalcogenide glasses", "design": {"base": "Te", "second": "Se", "second_percent": 27, "third": "Si", "third_percent": 17, "fourth": null, "fourth_percent": 0}, "nominal_atomic_percent": {"Se": 27.0, "Si": 17.0, "Te": 56.0}, "method": "One cell of this glass, which learned potentials quenched from the melt and DFT then relaxed. One cell's values scatter about the glass's. The melts were cooled under a load, which was chosen to bring six trial glasses near their measured densities. So fast a quench leaves more disorder than a real glass has, and the composition may really crystallise or unmix. VASP then calculated the cells in r²SCAN+rVV10 at one k-point, without spin. A cell counts as relaxed if no force is over 0.15 eV/Å. A learned potential proposes how the ions follow a strain or a field, and directions in which it slides are pinned. That can leave one cell's modulus a fifth too high. The moduli are Voigt's averages, an upper bound. Neighbours are counted within 0.4 Å of the sum of their covalent radii but not across four-membered rings, and their means are over the atoms. The mean bond length averages each kind of bond's median. The formation energy is from the elements' crystals and molecules, whose runs had their own cutoff and k-meshes, with no correction. The electrons' responses are plain r²SCAN's. The spectrum is of independent electrons on a finer mesh, with the empty bands raised by HSE06's shift. Tauc's line is fitted where α is 100,000 to 400,000 per cm. The index is at 1550 nm, from that spectrum alone. The index leaves out the defects' absorption, below the Tauc gap or under 0.25 eV in r²SCAN. A nearly gapless cell's index can be a fifth from the others'.", "check_against_measurements": {"summary": "Against measurements on chalcogenide films and glasses, this method's mean error, and its root-mean-square error in a change, were: density 3% low and 4% (32 cases, and 1 with no value); Young's modulus 14% low and 20% (32 cases); index 7% high and 11% (18 cases); dielectric constant κ 4% high and 24% (8 cases, and 2 with no value); Tauc gap 22% low and 29% (27 cases). Over amorphous materials of all sorts, they were 1% high and 2% for 50 bond lengths, and 1% high and 13% for 53 coordination numbers. Between like materials the Tauc gap did no better than predicting no change. There were too few cases to judge dielectric constant κ. No formation energy or thermal conductivity was compared.", "properties": {"density": {"bar": "met", "least_change_taken_as_resolved": "10%"}, "Young's modulus": {"bar": "missed, with an error in a change of 20%, against a bar of 13% and 44% for predicting no change", "least_change_taken_as_resolved": "22%"}, "refractive index": {"bar": "missed, with an error in a change of 11%, against a bar of 3.5% and 22% for predicting no change", "least_change_taken_as_resolved": "13%"}, "mean bond length": {"bar": "missed, with an error in a change of 2.7% among films, against a bar of 2% and 22% for predicting no change", "least_change_taken_as_resolved": "4%"}, "mean coordination number": {"bar": "missed, with an error in a change of 13% (15% among films), against a bar of 10% and 69% for predicting no change", "least_change_taken_as_resolved": "17%"}}, "failed": {"Tauc gap, between like materials": "an error in a change of 29%, against a bar of 9% and 24% for predicting no change"}}, "atoms_in_the_cell": {"Se": 27, "Si": 17, "Te": 56}, "density_g_per_cm3": 4.674, "youngs_modulus_gpa": 17.321, "mean_coordination": 2.4, "mean_bond_length_angstrom": 2.549, "formation_energy_ev_per_atom": -0.073, "bulk_modulus_gpa": 13.019, "shear_modulus_gpa": 6.775, "failures": [], "structure_from_the_learned_potential": {"cubic_cell_side_angstrom": 15.063, "positions_angstrom": {"Se": [[1.547, 10.392, 12.46], [2.473, 0.583, 2.577], [14.761, 14.376, 9.693], [8.432, 13.581, 10.652], [10.285, 7.339, 5.219], [2.024, 2.577, 9.439], [3.475, 14.711, 11.157], [10.171, 4.415, 10.344], [5.54, 5.463, 9.877], [11.784, 4.548, 7.014], [7.824, 2.069, 11.278], [11.581, 12.221, 8.814], [13.923, 13.926, 2.977], [0.323, 3.69, 6.333], [5.397, 11.996, 12.285], [4.735, 14.841, 14.628], [8.264, 10.116, 10.325], [2.681, 14.673, 7.274], [9.189, 7.498, 12.537], [0.297, 12.52, 15.058], [14.575, 12.958, 6.524], [5.153, 8.903, 8.742], [13.837, 3.857, 9.766], [14.535, 10.536, 9.52], [11.817, 10.323, 12.043], [8.679, 11.101, 13.681], [5.375, 1.732, 8.801]], "Si": [[3.338, 1.792, 7.737], [13.996, 12.023, 1.765], [5.331, 14.29, 12.491], [3.375, 1.579, 14.173], [0.413, 14.829, 7.543], [13.936, 4.828, 7.705], [11.732, 3.416, 8.993], [2.414, 8.249, 12.581], [0.743, 10.337, 14.583], [13.853, 12.529, 8.665], [7.575, 15.049, 12.154], [9.968, 2.664, 11.835], [12.279, 10.229, 9.806], [3.881, 1.838, 10.548], [4.457, 7.381, 10.35], [9.614, 9.68, 12.133], [7.624, 11.779, 11.763]], "Te": [[10.191, 3.656, 14.152], [8.042, 7.842, 1.504], [14.681, 2.002, 2.217], [13.98, 1.751, 14.494], [1.984, 6.959, 10.483], [10.959, 9.073, 3.326], [7.892, 2.142, 0.107], [3.361, 3.295, 5.723], [3.12, 10.513, 8.81], [2.187, 6.926, 6.599], [1.195, 0.644, 13.154], [13.768, 5.914, 3.737], [5.843, 2.537, 4.787], [12.049, 5.223, 1.724], [12.698, 10.497, 4.953], [15.039, 10.286, 3.39], [8.992, 1.88, 3.214], [3.477, 6.46, 3.224], [7.516, 6.839, 8.788], [9.988, 13.159, 2.986], [11.678, 0.23, 2.518], [14.204, 1.426, 6.114], [9.577, 1.82, 6.06], [11.953, 10.953, 0.806], [8.732, 14.698, 14.373], [6.957, 5.279, 1.407], [5.456, 8.37, 3.932], [3.441, 2.702, 1.388], [6.427, 11.808, 6.835], [4.389, 14.675, 4.128], [2.569, 9.448, 1.061], [5.922, 11.056, 2.746], [2.169, 12.514, 4.026], [11.623, 7.947, 8.99], [4.922, 8.244, 12.7], [8.059, 14.312, 6.657], [14.797, 4.418, 13.745], [2.291, 9.669, 6.352], [12.427, 5.458, 12.912], [8.299, 4.47, 7.427], [11.715, 0.909, 11.534], [9.605, 8.89, 7.106], [3.457, 12.079, 1.609], [9.761, 4.623, 3.246], [10.324, 13.042, 5.729], [13.815, 8.849, 14.984], [7.001, 5.049, 5.066], [6.68, 14.005, 2.81], [14.51, 7.25, 7.417], [4.378, 5.972, 0.622], [0.745, 4.5, 2.461], [1.277, 7.055, 14.506], [11.159, 0.978, 8.759], [7.805, 10.404, 4.983], [4.379, 3.267, 12.572], [10.267, 7.424, 14.905]]}}, "structure_relaxed_by_dft": {"cubic_cell_side_angstrom": 15.133, "positions_angstrom": {"Se": [[1.568, 10.425, 12.525], [2.494, 0.736, 2.516], [14.844, 14.375, 9.727], [8.5, 13.6, 10.789], [10.471, 7.398, 5.276], [2.042, 2.56, 9.5], [3.551, 14.808, 11.246], [10.218, 4.344, 10.357], [5.273, 5.379, 9.781], [11.85, 4.425, 7.034], [7.842, 2.051, 11.324], [11.635, 12.224, 8.765], [13.943, 13.947, 3.014], [0.362, 3.627, 6.391], [5.455, 12.081, 12.504], [4.814, 15.025, 14.713], [8.229, 10.125, 10.435], [2.703, 14.752, 7.325], [9.239, 7.478, 12.643], [0.258, 12.61, 15.074], [14.695, 12.962, 6.568], [5.091, 8.827, 8.671], [13.89, 3.764, 9.84], [14.563, 10.55, 9.598], [11.84, 10.339, 12.083], [8.715, 11.057, 13.785], [5.4, 1.749, 8.815]], "Si": [[3.352, 1.824, 7.77], [14.08, 12.083, 1.756], [5.39, 14.385, 12.592], [3.443, 1.679, 14.212], [0.434, 14.837, 7.581], [13.994, 4.714, 7.761], [11.798, 3.316, 9.037], [2.394, 8.266, 12.647], [0.744, 10.423, 14.644], [13.921, 12.535, 8.69], [7.62, 15.114, 12.237], [9.999, 2.621, 11.866], [12.292, 10.285, 9.846], [3.929, 1.855, 10.592], [4.316, 7.357, 10.296], [9.632, 9.658, 12.206], [7.658, 11.802, 11.896]], "Te": [[10.207, 3.748, 14.131], [8.251, 8.002, 1.511], [14.814, 2.02, 2.215], [14.136, 1.915, 14.547], [1.84, 7.025, 10.539], [11.071, 9.087, 3.341], [8.011, 2.224, 0.103], [3.38, 3.293, 5.722], [3.225, 10.586, 8.918], [2.039, 7.067, 6.676], [1.238, 0.728, 13.285], [13.827, 5.895, 3.742], [5.914, 2.608, 4.824], [12.133, 5.104, 1.733], [12.868, 10.512, 4.952], [0.051, 10.341, 3.357], [9.14, 1.922, 3.207], [3.7, 6.428, 3.266], [7.401, 6.662, 8.891], [10.007, 13.265, 2.81], [11.759, 0.257, 2.488], [14.32, 1.376, 6.135], [9.716, 1.682, 6.073], [12.037, 10.975, 0.805], [8.793, 14.823, 14.458], [7.195, 5.439, 1.519], [4.986, 8.782, 4.028], [3.543, 2.825, 1.356], [6.312, 11.851, 6.758], [4.346, 14.812, 4.095], [2.609, 9.616, 1.061], [5.963, 11.23, 2.583], [2.318, 12.636, 4.068], [11.456, 8.035, 9.075], [4.916, 8.233, 12.613], [8.208, 14.393, 6.599], [14.692, 4.75, 13.981], [2.093, 9.786, 6.526], [12.394, 5.74, 12.881], [8.352, 4.392, 7.612], [11.745, 0.862, 11.571], [9.522, 8.813, 7.183], [3.374, 12.313, 1.534], [9.881, 4.645, 3.345], [10.304, 12.935, 5.549], [13.914, 8.915, 15.087], [7.128, 5.046, 5.224], [6.721, 13.978, 2.904], [14.448, 7.17, 7.468], [4.637, 6.113, 0.647], [0.806, 4.521, 2.531], [1.428, 7.13, 14.698], [11.233, 0.877, 8.796], [7.669, 10.433, 4.941], [4.45, 3.342, 12.573], [10.46, 7.322, 14.933]]}}, "run_times": ["melt and quench on a learned NEP in LAMMPS, and an anneal on PET-MAD-S 1.6, 6 runs (100 atoms): 950 to 992 s each on 4 vCPUs (AMD EPYC, Intel Xeon).", "r²SCAN+rVV10 relaxation in VASP, 6 runs (100 atoms): 399 to 1,802 s each on 16 vCPUs (AMD EPYC, Intel Xeon).", "r²SCAN response to a field in VASP (100 atoms): 7,411 s on 16 vCPUs (AMD EPYC).", "r²SCAN+rVV10 force constants in VASP (100 atoms): 712 s on 16 vCPUs (AMD EPYC).", "r²SCAN+rVV10 elastic constants in VASP, 6 runs (100 atoms): 822 to 1,998 s each on 16 vCPUs (AMD EPYC, Intel Xeon).", "HSE06 levels in VASP, 4 runs (100 atoms): 154 to 464 s each on 16 vCPUs (AMD EPYC, Intel Xeon).", "r²SCAN optical spectrum in VASP, 4 runs (100 atoms): 406 to 1,282 s each on 16 vCPUs (AMD EPYC).", "r²SCAN response to a field in VASP, with no result, 3 runs: 55 to 5,116 s each on 16 vCPUs (AMD EPYC)."]}